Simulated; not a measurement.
{"formula": "Cs2IrI2Cl4", "space_group": "I4/mmm", "property": "plasma frequency and Fermi velocity", "method": {"name": "r²SCAN+rVV10", "program": "The DFT code and BoltzTraP2 26.3.1", "known_error": "In our tests on 28 metals, its plasma frequencies missed the measured ones by 13% in the median and were mostly too high, most of all in the magnets Fe and FeSn, at 1.7 and 2.6 times the measured."}, "notes": ["BoltzTraP2 interpolated the bands from 480 irreducible k-points. The sums over the Fermi surface are at 300 K, without spin–orbit coupling. The plasma frequency is Drude's, unscreened. All electrons are taken to have one mean free path λ, which isn't calculated. Correlations that make electrons heavier are left out.", "These are the figures of the magnetic order that is given, and can change much with that order.", "The remaining notes are on the crystal's structure and ground state.", "Without a U, r²SCAN+rVV10 can turn an insulating oxide or halide with moments into a metal.", "The magnetic orders were compared without spin–orbit coupling, which is strong on Ir, and can change which is lowest.", "r²SCAN+rVV10 can give a metal moments that are too large, or that the real one lacks, and can choose the wrong order."], "caution": "The crystal's structure or ground state is in some doubt; see the notes after the results.", "structure": {"cell": {"a": 7.862, "c": 9.224}, "sites": [["Cs", "4d", 0, 0.5, 0.25], ["Ir", "2a", 0, 0, 0], ["I", "4e", 0, 0, 0.2877], ["Cl", "8h", 0.2117, 0.2117, 0]], "relaxed_in": "r²SCAN+rVV10", "starting_structure": "a calculated one from the Alexandria database"}, "values": {"plasma_frequency_eV": 1.25, "rms_fermi_velocity_1e5_m_per_s": 1.98, "resistivity_times_mean_free_path_1e-16_ohm_m2": 65.3, "lowest_plasma_frequency_eV": 1.18, "highest_plasma_frequency_eV": 1.38, "resistivity_times_mean_free_path_along_best_axis_1e-16_ohm_m2": 51.8, "resistivity_times_mean_free_path_along_worst_axis_1e-16_ohm_m2": 75.0, "spin_polarisation_of_current_percent": -100}, "ground_state": {"method": "r²SCAN+rVV10", "program": "dft", "energy_above_hull_meV_per_atom": 21, "magnetic_order": "ferromagnetic"}, "notes_on_the_results": {"notes": ["The plasma frequency is 1.18 eV in the ab plane and 1.38 along c, with a root mean square of 1.25.", "The resistivity times λ is 75.0 × 10⁻¹⁶ Ω m² in the ab plane and 51.8 along c, with a harmonic mean of 65.3.", "The mean plasma frequency is 0.01 eV for the majority spin and 1.25 eV for the minority spin, which add in squares. In these sums the two spins have 0.00 and 0.48 states per eV and atom. With one relaxation time, the current's spin polarisation is 100%, in favour of the minority spin.", "The remaining notes are on the crystal's structure and ground state.", "The Ir ions lie on a symmetry axis and, by a rough count from the net moment, may have their d level partly filled. Uniform strains that split it led to no clearly lower state, but no run started from a Jahn–Teller distortion that alternates from ion to ion. So r²SCAN+rVV10 could have missed a gap that needs such a distortion, or an order of the orbitals or charges.", "Spin–orbit coupling takes the ground state's density of states at the Fermi level from 0.51 to 0.36 per eV per atom.", "Spin–orbit coupling takes the ground state's largest spin moment from 0.44 to 0.26 μB."]}, "run_times": {"this_property": ["r²SCAN+rVV10 single point with band energies, 7 runs (9 atoms, 8×8×8 k-mesh, spin-polarised): from 16 s (bands at 320 k-points) to 65 s (bands at 480 k-points) on 16 vCPUs, summing to 3.9 min.", "BoltzTraP2, band interpolation and Boltzmann transport, 4 runs (9 atoms, 10 bands): from 3 s (40 irreducible k-points) to 5 s (480 irreducible k-points) on 4 vCPUs (Intel Xeon), summing to 15 s.", "Together these used 64 vCPU-minutes."]}}